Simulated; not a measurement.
{"formula": "BaAu3", "space_group": "R-3m", "property": "relaxed structure and formation energy", "method": {"name": "r²SCAN", "program": "our DFT code", "known_error": "On alloys and other crystals with few anions or none in our tests, it missed measured formation enthalpies by 0.05 eV per atom and volumes by 1.5% on average. Its competing phases and elements may have used any of our builds. Put on one zero, their energies agreed within 0.13 meV per atom in nine of ten, but about one magnetic run in fifty ended in another state."}, "notes": ["A learned potential took the relaxation's first steps, and DFT finished it. No distortion of lower symmetry was looked for, except any that an order of spins or orbitals brings, so the crystal may be unstable against one.", "The values with spin–orbit coupling rest on a further run, with no atom moved. All the others leave it out. In our tests on six compounds, our DFT code and VASP differed by 0.01 eV per atom on average in the coupling's effect on the formation energy.", "The hull is built from a list of measured and predicted phases of these elements, in the same method. Most of those were relaxed by a learned potential and then loosely by DFT, which in a few left the potential's cell as it was.", "In our tests the cohesive energies of 22 transition metals missed by 0.4 eV per atom on average, and a compound carries its elements' errors in proportion.", "The states at the Fermi level are averaged over about 0.1 eV.", "A label such as Au1 counts that element's sites, in the structure's order.", "The formation energy is relative to bcc Ba and fcc Au."], "structure": {"cell": {"a": 4.739, "c": 16.215}, "sites": [["Ba", "3a", 0, 0, 0], ["Au", "3b", 0, 0, 0.5], ["Au", "6c", 0, 0, 0.2053]], "relaxed_in": "r²SCAN", "before_relaxation": {"source": "a calculated one from the Alexandria database", "space_group": "R-3m", "cell": {"a": 4.799, "c": 16.351}, "sites": [["Ba", "3a", 0, 0, 0], ["Au", "3b", 0, 0, 0.5], ["Au", "6c", 0, 0, 0.2049]]}}, "values": {"formation_energy_eV_per_atom": -0.604, "energy_above_hull_meV_per_atom": 47, "cohesive_energy_eV_per_atom": 3.68, "band_gap_eV": 0.0, "states_at_fermi_level_per_eV_per_atom": 0.26, "unenhanced_sommerfeld_coefficient_mJ_per_K2_per_mol_of_atoms": 0.62, "density_g_per_cm3": 11.5, "volume_Å3_per_atom": 26.28, "magnetic_order": "none", "formation_energy_with_spin_orbit_eV_per_atom": -0.593, "band_gap_with_spin_orbit_eV": 0.0, "states_at_fermi_level_with_spin_orbit_per_eV_per_atom": 0.28, "dimensions_of_bonding": 3, "is_polar": false, "nearest_neighbours_Å": {"Au–Au": 2.81, "Ba–Au": 3.33}, "neighbours": {"Ba": "14 Au (2 at 3.33, 6 at 3.44 and 6 at 3.85 Å)", "Au1": "6 Au at 2.81 Å and 6 Ba at 3.85 Å [distorted icosahedron]", "Au2": "6 Au (3 at 2.81 and 3 at 3.01 Å) and 4 Ba (1 at 3.33 and 3 at 3.44 Å)"}, "lowest_mixture_of_other_formulas": [{"formula": "BaAu2", "space_group": "P6/mmm", "share_of_atoms": 0.5, "formation_energy_eV_per_atom": -0.816, "structure_is_from": "the Materials Project"}, {"formula": "BaAu5", "space_group": "P6/mmm", "share_of_atoms": 0.5, "formation_energy_eV_per_atom": -0.486, "structure_is_from": "the Materials Project"}], "energy_above_that_mixture_meV_per_atom": 47}, "notes_on_the_results": {"notes": ["Another structure of this formula, one from Alexandria in space group Pnma, lies 18 meV per atom below the crystal. That structure has a formation energy of −0.622 eV per atom and 24.8 Å³ per atom, and is listed with 16 atoms in its primitive cell. On its own mesh of k-points, that structure's gap is zero in r²SCAN.", "No lower state came from starting with parallel spins."]}, "run_times": {"relaxation_and_ground_state": ["The learned potential PET-MAD, first guess at the structure, which DFT may not use (4 atoms): 10 s on 4 vCPUs (AMD EPYC).", "Our DFT code, r²SCAN single point, 4 runs (4 atoms): from 6 s (108 k-points, spin-polarised) to 14 s (320 k-points, spin-polarised, light settings) on 4 vCPUs (Intel Xeon), summing to 39 s.", "Our DFT code, r²SCAN relaxation (4 atoms, 432 k-points, 4 steps): 17 s on 4 vCPUs (Intel Xeon).", "Our DFT code, r²SCAN relaxation (4 atoms, 1,960 k-points, 4 steps): 7 s on 16 vCPUs (AMD EPYC).", "Our DFT code, r²SCAN single point with band energies (4 atoms, 500 k-points, bands at 208 k-points): 17 s on 4 vCPUs (Intel Xeon).", "Our DFT code, r²SCAN single point with density of states (4 atoms, 1,600 k-points): 30 s on 4 vCPUs (Intel Xeon).", "Our DFT code, r²SCAN+SOC single point with density of states (4 atoms, 1,600 k-points): 28 s on 16 vCPUs (Intel Xeon).", "Together these used 17 vCPU-minutes."]}}